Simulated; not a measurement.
{"material": "amorphous SiO₂/largely crystalline HfO₂ with an oxide layer of 75% Y and 25% Gd", "family": "dipole layers between amorphous silica and largely crystalline hafnia", "design": {"dopant": "Y", "codopant": "Gd", "share": 25}, "added_cations_1e14_per_cm2": {"Gd": 1.81, "Y": 5.44}, "method": "Learned potentials made this structure. NEP89 quenched the two films, and PET-MAD relaxed them, and then, with every mass set to 25 u, melted the middle of the stack at 5000 K, held it at 3200 K for 4.5 ps, cooled it to 1400 K in 9 ps and then to 100 K, and relaxed it. r²SCAN in VASP at 420 eV (PAW, Γ point, dipole correction) then relaxed it for up to 12 steps, towards 0.12 eV/Å. Atoms tagged 0 stayed where the potentials put them, and those tagged 2 moved as one body. A threshold shift is the vacuum step of a blank, which is the same stack with a layer of HfO₂, less this stack's. The learned potential is poor for open 4f shells, so it melted Y in place of Gd, and only the DFT relaxation tells the two apart. There Gd is trivalent, with its 4f electrons held in the core, so their levels are left out of the gap. Our DFT code has no PAW file of Eu, Gd or Yb with 4f in the core, so VASP calculated these cells. The undoped ones are our DFT code's.", "check_against_measurements": "This method missed its check: for six elements, differences between mean shifts were 0.32 V off, where 0.25 was allowed and predicting no change gives 0.44. That supports a large change's direction, and not its size. The other quantities are unchecked. Measured with Gd alone, in other stacks: about −0.35 V from a cap of unknown dose, though +0.11 V without the gate's silicon overlayer (Caraveo-Frescas et al., Applied Physics Letters, 2012). Measured with Y alone, in other stacks: −0.14 V for 0.1 nm of its oxide, and −0.22 V for 0.7 nm (Zheng et al., IEEE Transactions on Electron Devices, 2022).", "limits": "There is no silicon channel, gate metal or fixed charge, and the layer was put at the interface by hand. The potentials have no explicit long-range electrostatics. PET-MAD's energies favour large dipoles more than r²SCAN's do, so it probably exaggerates differences between layers. The slab's free faces can set its gap. The melt's height is fixed by an assumed volume for each oxide, which the added thickness mostly repeats.", "note": "This is one small glass. Its step scatters from glass to glass by 0.6 to 1.2 V, depending on the layer, so only the mean of many is a prediction. A state's shares are of its weight inside VASP's PAW spheres, and another division would give other shares.", "zero_of_the_shifts": "The blank only adds HfO₂ to HfO₂, which should shift nothing, yet its vacuum step lies 0.26 ± 0.05 V from that of the stack with no layer, for an unknown cause. So the zero of these shifts is unsure by about that much, and those from the blank were mostly more negative than the measured ones.", "threshold_shift_of_all_cells_V": {"mean": -0.417, "standard_error": 0.066, "cells": 128, "mean_from_the_stack_with_no_layer": -0.152}, "r2SCAN": {"vacuum_step_hafnia_less_silica_eV": -0.14, "slab_gap_eV": 3.497, "highest_filled_state_shares": {"O": 0.92, "Si": 0.0, "Hf": 0.07, "Gd": 0.0, "Y": 0.0}, "lowest_empty_state_shares": {"O": 0.46, "Si": 0.28, "Hf": 0.04, "Gd": 0.09, "Y": 0.12}, "threshold_shift_V": -1.864, "largest_force_left_eV_per_angstrom": 0.119, "dopants": {"Gd": {"effective_coordination_number": 5.52, "oxygen_bond_angstrom": 2.336, "share_of_its_oxygens_on_Si": 0.75, "share_of_its_oxygens_on_Hf": 0.33}, "Y": {"effective_coordination_number": 5.38, "oxygen_bond_angstrom": 2.295, "share_of_its_oxygens_on_Si": 0.57, "share_of_its_oxygens_on_Hf": 0.5}}, "Si_O_Si_bridges": 40, "oxygens_on_one_Si": 16, "O_O_bonds": 0}, "structure_from_the_learned_potentials": {"cell_angstrom": [10.5, 10.5, 30.0], "elements": "O O Si O Si Si Si O O O O Si O O O O O O O Si O Si O Si O Si Si O O Si O Si O O O O O Si O O Si O Si Si O O Si O O O O Si Si O O O Si O Si O O O O O O O O Si O Si Si O Hf O O Hf O Hf O O Hf O Hf O O O O O Hf Hf O O Hf O O O O Hf O O Hf O O O O O O O Hf Hf O O O O Hf O Hf O Hf Hf O O Hf Hf Hf O O Hf O O Hf O Hf O O O O Hf O Hf O O O O O O O O O O Gd Y Y O Gd Y Y O O Y O O Y O", "tags": "01110001101101101001010101101101101111000100010111111011000110001001110122111111122221211221121121211211112212212122222112221121222221112211212111111111111111111111", "positions_angstrom": [[1.367, 3.552, 9.241], [1.117, 5.485, 11.214], [6.916, 4.81, 9.772], [4.326, 4.603, 12.67], [2.68, 0.043, 7.446], [1.785, 3.06, 7.745], [7.221, 2.867, 6.13], [0.385, 2.28, 13.922], [8.914, 9.401, 11.182], [1.906, 1.447, 7.678], [4.892, 7.116, 12.785], [4.008, 8.516, 12.516], [5.672, 4.278, 8.833], [8.195, 6.415, 17.731], [2.882, 8.418, 13.654], [3.459, 10.0, 8.792], [3.418, 2.561, 14.12], [0.466, 3.497, 6.82], [2.461, 7.602, 8.771], [3.304, 3.223, 15.598], [6.526, 1.433, 5.728], [9.291, 6.408, 16.536], [8.234, 2.994, 7.482], [7.91, 10.479, 10.484], [9.153, 5.465, 6.752], [5.574, 5.643, 12.341], [6.637, 0.1, 15.647], [6.089, 9.77, 6.962], [6.425, 0.882, 14.191], [5.732, 0.679, 12.726], [8.081, 5.749, 9.07], [0.043, 9.382, 11.09], [10.259, 3.304, 11.161], [5.876, 3.805, 6.343], [2.556, 2.328, 16.723], [9.496, 6.028, 12.874], [6.045, 5.728, 10.808], [1.217, 3.901, 10.803], [10.291, 7.312, 8.065], [7.688, 7.738, 7.54], [4.943, 3.433, 7.653], [10.114, 10.377, 14.201], [8.811, 6.591, 7.873], [9.366, 3.856, 6.6], [3.839, 0.305, 6.298], [3.66, 8.455, 10.938], [5.399, 0.698, 6.695], [2.424, 3.178, 11.661], [8.834, 1.758, 12.496], [6.769, 5.398, 13.319], [2.436, 5.122, 18.12], [0.444, 6.493, 12.356], [8.825, 2.566, 11.049], [5.242, 8.067, 8.752], [7.667, 3.639, 10.65], [4.794, 3.421, 16.296], [3.756, 8.474, 9.324], [8.5, 3.417, 5.21], [6.584, 8.789, 8.13], [6.746, 0.354, 11.521], [0.536, 8.061, 11.905], [1.533, 9.385, 7.149], [3.312, 3.668, 7.443], [7.314, 9.8, 9.179], [4.831, 9.848, 12.845], [0.505, 9.265, 9.542], [5.182, 1.82, 7.885], [10.243, 1.06, 13.072], [8.7, 1.321, 10.007], [3.746, 3.055, 12.618], [1.046, 8.33, 8.328], [0.522, 0.277, 11.82], [8.435, 9.677, 23.256], [4.937, 0.612, 24.783], [10.445, 6.999, 19.288], [1.683, 6.934, 18.19], [1.551, 3.859, 21.134], [4.519, 1.784, 17.854], [8.247, 9.554, 21.064], [4.955, 7.016, 20.569], [10.332, 2.761, 20.66], [10.182, 5.545, 22.974], [1.431, 4.426, 23.26], [3.185, 0.289, 22.971], [3.183, 5.536, 22.965], [9.515, 7.749, 15.642], [10.185, 0.294, 22.963], [6.294, 1.843, 18.718], [3.192, 2.31, 20.781], [6.685, 7.012, 24.356], [1.433, 0.611, 24.784], [3.307, 0.79, 19.062], [6.61, 2.927, 20.569], [1.43, 3.053, 24.734], [3.83, 3.305, 19.112], [5.012, 4.346, 21.14], [4.93, 3.054, 24.738], [1.374, 0.064, 18.816], [3.183, 3.01, 22.778], [5.587, 6.622, 15.582], [8.692, 5.465, 19.563], [8.432, 5.865, 24.79], [1.323, 6.292, 13.73], [2.668, 8.742, 18.72], [2.525, 6.568, 20.106], [1.389, 9.197, 21.033], [10.184, 8.268, 22.777], [6.684, 8.266, 22.773], [6.536, 8.231, 20.664], [10.185, 7.015, 24.362], [4.934, 5.863, 24.779], [5.053, 1.748, 21.069], [10.185, 3.018, 22.776], [6.981, 4.451, 19.061], [3.185, 7.01, 24.352], [3.184, 8.262, 22.769], [10.186, 1.761, 24.358], [6.686, 0.293, 22.966], [6.685, 1.759, 24.361], [3.29, 8.359, 20.67], [1.308, 1.332, 20.605], [8.435, 0.611, 24.784], [1.434, 9.676, 23.255], [3.184, 1.759, 24.362], [1.016, 3.725, 17.602], [4.926, 9.472, 21.157], [8.434, 8.306, 24.729], [4.075, 5.35, 19.622], [4.933, 8.304, 24.727], [8.436, 3.053, 24.731], [4.934, 4.422, 23.259], [6.685, 5.541, 22.968], [8.434, 4.428, 23.261], [6.511, 8.975, 18.775], [0.266, 5.825, 16.896], [8.516, 4.238, 21.179], [1.436, 8.305, 24.728], [4.936, 9.676, 23.255], [4.981, 6.229, 18.067], [9.948, 8.438, 20.611], [1.436, 5.864, 24.785], [8.455, 1.839, 20.338], [6.679, 3.014, 22.78], [9.986, 9.79, 19.114], [0.423, 1.818, 18.233], [8.253, 7.056, 20.67], [1.021, 10.092, 16.757], [6.686, 8.988, 15.422], [7.959, 0.626, 16.49], [5.265, 0.264, 16.58], [1.007, 8.715, 15.055], [5.171, 8.282, 17.096], [7.907, 0.261, 18.928], [2.556, 7.536, 16.311], [10.499, 4.467, 14.417], [3.413, 6.382, 14.699], [10.133, 1.177, 16.083], [10.185, 3.356, 16.211], [8.476, 5.416, 15.487], [7.566, 7.108, 14.302], [2.35, 4.516, 15.382], [10.209, 4.153, 19.118], [6.382, 5.016, 16.941], [4.871, 1.969, 12.176]]}, "structure_after_r2SCAN": {"cell_angstrom": [10.5, 10.5, 30.0], "elements": "O O Si O Si Si Si O O O O Si O O O O O O O Si O Si O Si O Si Si O O Si O Si O O O O O Si O O Si O Si Si O O Si O O O O Si Si O O O Si O Si O O O O O O O O Si O Si Si O Hf O O Hf O Hf O O Hf O Hf O O O O O Hf Hf O O Hf O O O O Hf O O Hf O O O O O O O Hf Hf O O O O Hf O Hf O Hf Hf O O Hf Hf Hf O O Hf O O Hf O Hf O O O O Hf O Hf O O O O O O O O O O Gd Y Y O Gd Y Y O O Y O O Y O", "tags": "01110001101101101001010101101101101111000100010111111011000110001001110122111111122221211221121121211211112212212122222112221121222221112211212111111111111111111111", "positions_angstrom": [[1.367, 3.552, 9.241], [1.076, 5.567, 11.119], [6.908, 4.825, 9.771], [4.276, 4.723, 12.634], [2.68, 0.043, 7.446], [1.785, 3.06, 7.745], [7.221, 2.867, 6.13], [0.438, 2.287, 13.835], [8.917, 9.448, 11.173], [1.906, 1.447, 7.678], [5.068, 7.239, 12.727], [4.058, 8.557, 12.488], [5.672, 4.278, 8.833], [8.126, 6.388, 17.601], [2.941, 8.367, 13.616], [3.459, 10.0, 8.792], [3.442, 2.558, 14.017], [0.466, 3.497, 6.82], [2.461, 7.602, 8.771], [3.252, 3.193, 15.501], [6.526, 1.433, 5.728], [9.234, 6.382, 16.42], [8.234, 2.994, 7.482], [7.909, 10.517, 10.466], [9.153, 5.465, 6.752], [5.584, 5.698, 12.307], [6.567, 0.112, 15.529], [6.089, 9.77, 6.962], [6.36, 0.96, 14.108], [5.685, 0.787, 12.637], [8.081, 5.749, 9.07], [0.045, 9.429, 11.081], [10.231, 3.385, 11.132], [5.876, 3.805, 6.343], [2.492, 2.277, 16.598], [9.454, 6.143, 12.779], [6.029, 5.762, 10.764], [1.194, 3.974, 10.777], [10.291, 7.312, 8.065], [7.688, 7.738, 7.54], [4.943, 3.433, 7.653], [10.066, 10.39, 14.112], [8.811, 6.591, 7.873], [9.366, 3.856, 6.6], [3.839, 0.305, 6.298], [3.661, 8.424, 10.923], [5.399, 0.698, 6.695], [2.407, 3.281, 11.628], [8.839, 1.796, 12.463], [6.776, 5.342, 13.253], [2.347, 5.069, 18.001], [0.426, 6.552, 12.299], [8.821, 2.6, 11.027], [5.242, 8.067, 8.752], [7.642, 3.644, 10.63], [4.734, 3.388, 16.204], [3.756, 8.474, 9.324], [8.5, 3.417, 5.21], [6.584, 8.789, 8.13], [6.729, 0.401, 11.474], [0.565, 8.138, 11.915], [1.533, 9.385, 7.149], [3.312, 3.668, 7.443], [7.314, 9.8, 9.179], [4.712, 10.002, 12.719], [0.505, 9.265, 9.542], [5.182, 1.82, 7.885], [10.252, 1.086, 13.02], [8.712, 1.352, 9.981], [3.746, 3.147, 12.55], [1.046, 8.33, 8.328], [0.534, 0.339, 11.752], [8.346, 9.67, 23.065], [4.848, 0.605, 24.592], [10.376, 6.955, 19.159], [1.606, 6.885, 18.075], [1.472, 3.82, 20.928], [4.431, 1.748, 17.753], [8.158, 9.532, 20.892], [4.895, 7.0, 20.339], [10.239, 2.722, 20.503], [10.093, 5.537, 22.784], [1.341, 4.418, 23.069], [3.096, 0.282, 22.781], [3.094, 5.529, 22.774], [9.444, 7.738, 15.544], [10.096, 0.287, 22.773], [6.201, 1.81, 18.598], [3.084, 2.274, 20.635], [6.596, 7.005, 24.166], [1.344, 0.604, 24.594], [3.212, 0.762, 18.943], [6.5, 2.912, 20.412], [1.341, 3.046, 24.544], [3.757, 3.265, 18.971], [4.938, 4.348, 20.966], [4.84, 3.047, 24.547], [1.303, -0.008, 18.753], [3.093, 3.003, 22.587], [5.578, 6.605, 15.454], [8.606, 5.434, 19.419], [8.343, 5.857, 24.6], [1.311, 6.295, 13.648], [2.58, 8.703, 18.586], [2.471, 6.536, 19.954], [1.305, 9.179, 20.829], [10.094, 8.26, 22.587], [6.594, 8.258, 22.583], [6.459, 8.209, 20.503], [10.095, 7.007, 24.172], [4.845, 5.856, 24.589], [4.954, 1.752, 20.92], [10.096, 3.011, 22.586], [6.902, 4.422, 18.898], [3.096, 7.002, 24.162], [3.095, 8.255, 22.578], [10.096, 1.754, 24.167], [6.596, 0.286, 22.776], [6.596, 1.752, 24.171], [3.228, 8.314, 20.506], [1.203, 1.292, 20.5], [8.346, 0.604, 24.593], [1.345, 9.669, 23.065], [3.095, 1.752, 24.172], [0.944, 3.667, 17.524], [4.85, 9.44, 20.978], [8.344, 8.299, 24.539], [4.003, 5.314, 19.446], [4.844, 8.297, 24.536], [8.347, 3.046, 24.541], [4.844, 4.414, 23.068], [6.596, 5.533, 22.777], [8.345, 4.421, 23.071], [6.47, 8.942, 18.613], [0.212, 5.794, 16.758], [8.423, 4.232, 21.012], [1.347, 8.297, 24.538], [4.846, 9.668, 23.065], [4.884, 6.168, 17.876], [9.847, 8.406, 20.444], [1.347, 5.856, 24.595], [8.367, 1.833, 20.201], [6.59, 3.007, 22.59], [9.898, 9.747, 18.955], [0.372, 1.78, 18.155], [8.167, 7.04, 20.498], [0.97, 10.058, 16.674], [6.625, 9.012, 15.238], [7.888, 0.622, 16.378], [5.198, 0.246, 16.467], [0.969, 8.686, 14.955], [5.151, 8.25, 16.979], [7.834, 0.244, 18.808], [2.48, 7.477, 16.224], [10.461, 4.463, 14.332], [3.395, 6.351, 14.65], [10.076, 1.135, 16.026], [10.14, 3.303, 16.123], [8.453, 5.38, 15.363], [7.528, 7.118, 14.198], [2.306, 4.485, 15.26], [10.101, 4.118, 18.968], [6.343, 4.963, 16.785], [4.903, 2.117, 12.045]]}, "run_times": ["melt and quench of 2 cells with the learned potential PET-MAD, 64 runs (164 atoms): 2,762 to 4,802 s each on 4 vCPUs (AMD EPYC, Intel Xeon).", "r²SCAN relaxation in VASP, 128 runs (164 atoms): 996 to 7,577 s each on 16 vCPUs (AMD EPYC, Intel Xeon).", "HSE06 single point in VASP, 4 runs (164 atoms): 1,537 to 2,194 s each on 16 vCPUs (AMD EPYC, Intel Xeon)."]}